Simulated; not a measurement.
{"formula": "ZnCrSnF6", "space_group": "Cc", "property": "band gap and magnetic moments under pressure", "method": {"name": "r²SCAN+U (U = 1 eV on Cr), from cells of slightly less and more volume with the shape and atoms relaxed, at 0 K", "program": "dft", "known_error": "In our tests of r²SCAN on nine mostly stiff crystals without moments, the gap's dE/d ln V was on average 1.0 eV from the measured one and its dE/dP 7 meV per GPa, though a soft crystal's error per GPa can be many times that, and those tests say nothing of a magnet's slopes."}, "notes": ["The slopes leave out spin–orbit coupling, which can change them.", "The remaining notes are on the crystal's structure and ground state.", "In our tests on five chlorides and bromides, the gap in r²SCAN with a U was up to 1.5 eV too narrow. We have tested no fluoride, whose gap may be several eV too narrow.", "r²SCAN+U can choose the wrong magnetic order, or give one to a crystal that really has none.", "With a U, an order of the d orbitals can distort a crystal far more than it really does."], "caution": "The crystal's structure or ground state is in some doubt; see the notes after the results.", "structure": {"cell": {"a": 5.248, "b": 10.668, "c": 9.933, "beta": 94.32}, "sites": [["Zn", "4a", 0, 0.1371, 0], ["Cr", "4a", 0.016, 0.1646, 0.4784], ["Sn", "4a", 0.0187, 0.496, 0.2301], ["F", "4a", 0.172, 0.0091, 0.4158], ["F", "4a", 0.1947, 0.3692, 0.8655], ["F", "4a", 0.2281, 0.3589, 0.3506], ["F", "4a", 0.3374, 0.2167, 0.5781], ["F", "4a", 0.3414, 0.1951, 0.0593], ["F", "4a", 0.363, 0.4893, 0.6248]], "relaxed_in": "r²SCAN+U (U = 1 eV on Cr)", "starting_structure": "a calculated one from the Alexandria database"}, "values": {"gap_slope_with_pressure_meV_per_GPa": -47.0, "gap_slope_with_log_volume_eV": 1.15, "least_direct_gap_slope_with_log_volume_eV": 1.15, "log_moment_slope_with_log_volume": 0.01, "hydrostatic_bulk_modulus_GPa": 24.5}, "ground_state": {"method": "r²SCAN+U", "program": "dft", "energy_above_hull_meV_per_atom": 106, "band_gap_eV": 2.56, "band_gap_with_spin_orbit_eV": 2.54, "magnetic_order": "ferromagnetic", "kind_of_order_is_decided_in_this_method": false}, "notes_on_the_results": {"notes": ["With 2% less and more volume (steps of 0.02 in ln V), and the shape and atoms relaxed, in the same magnetic order, the pressure changes by +0.53 and −0.45 GPa, which is a bulk modulus of 24.5 GPa. Each 1% of volume changes a by 0.14%, b by 0.34% and c by 0.52%, and the angles too.", "The r²SCAN+U gap changes by −21 meV when squeezed and by +25 meV when stretched, so dE/d ln V is 1.15 eV and dE/dP is −47.0 meV per GPa.", "The gap stays direct, so the least direct gap has nearly the same slope.", "The integral of the spin density's size, which is 0.46 μB per atom, changes by −0.03% when squeezed and by +0.02% when stretched, so d ln m/d ln V is 0.01. The net moment doesn't change.", "The remaining notes are on the crystal's structure and ground state.", "The crystal's relaxation moved far from the starting structure.", "The crystal's relaxation began in space group P-31c with 18 atoms in the primitive cell, and didn't keep that symmetry.", "The magnetic order is undecided, since the lowest states are too close to rank with confidence.", "The gap depends on the order: in r²SCAN+U and on the same k-points, another state, with opposed spins and no net moment, has a gap that is 0.13 eV wider."]}, "run_times": {"this_property": ["r²SCAN+U relaxation in a fixed cell, 9 runs (18 atoms, 144 k-points, spin-polarised): from 29 s (1 step) to 86 s (6 steps) on 16 vCPUs, summing to 9.0 min.", "r²SCAN+U single point with band energies, 3 runs (18 atoms, 144 k-points, bands at 61 k-points, spin-polarised): 32 to 43 s each on 16 vCPUs (AMD EPYC), summing to 1.9 min.", "Together these used 2.9 vCPU-hours."]}}